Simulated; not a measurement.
{"formula": "Ti5CrSb2", "space_group": "I4/mcm", "property": "electric field gradients and quadrupole couplings", "method": {"name": "r²SCAN", "program": "dft", "known_error": "In our tests on 74 crystals, none a known magnet or with a U, 83 quadrupole couplings lay typically 10% from the measured ones, but small ones can be far off, and in four salts with nearly degenerate d orbitals Fe's Mössbauer splittings were mostly 1.6 to 3 times too large."}, "notes": ["The gradients are for atoms at rest. Vzz is the tensor's principal value of largest size. A coupling is the size of eQVzz/h, for the isotope's tabulated quadrupole moment Q (Stone, IAEA, INDC(NDS)-0833, 2021). A site's number counts its element's sites in the structure's order.", "Spin–orbit coupling is left out, which can move the gradients at and beside Sb. In our tests it moved some heavy elements' by next to nothing, and Bi's in Bi₂Se₃ by over half.", "The gradients are those of the magnetic state, whose order, uneven filling of the orbitals or slight distortion can give a site a gradient or an asymmetry that the structure's symmetry forbids. Where it makes a site's atoms differ, the largest is given. An NQR line leaves out the hyperfine field of that order, which would split it.", "The remaining notes are on the crystal's structure and ground state.", "r²SCAN puts the magnetic metals Cr, Fe and Co too low in energy beside many of their compounds, so one that has been made can seem unstable, most of all where that element is among its competing phases.", "r²SCAN can give a metal moments that are too large, or that the real one lacks, and can choose the wrong order."], "caution": "Some of these results are doubtful; see the notes after them.", "structure": {"cell": {"a": 10.478, "c": 5.167}, "sites": [["Ti", "4b", 0, 0.5, 0.25], ["Ti", "16k", 0.0733, 0.208, 0], ["Cr", "4a", 0, 0, 0.25], ["Sb", "8h", 0.1627, 0.6627, 0]], "relaxed_in": "r²SCAN", "starting_structure": "a calculated one, made by putting other elements into a structure from the Materials Project or the Crystallography Open Database and relaxing it with the learned potential PET-OMat"}, "values": {"sites": {"Ti1": {"Vzz_1e21_V_per_m2": -1.78, "asymmetry": 0.0, "isotope": "49Ti", "quadrupole_coupling_size_MHz": 10.6, "highest_NQR_line_MHz": 2.28}, "Ti2": {"Vzz_1e21_V_per_m2": 2.0, "asymmetry": 0.63, "isotope": "49Ti", "quadrupole_coupling_size_MHz": 11.9, "highest_NQR_line_MHz": 2.45}, "Cr": {"Vzz_1e21_V_per_m2": -1.97, "asymmetry": 0.0, "isotope": "53Cr", "quadrupole_coupling_size_MHz": 7.14, "highest_NQR_line_MHz": 3.57}, "Sb": {"Vzz_1e21_V_per_m2": -12.9, "asymmetry": 0.99, "isotope": "121Sb", "quadrupole_coupling_size_MHz": 169, "highest_NQR_line_MHz": 44.9}}}, "ground_state": {"method": "r²SCAN", "program": "dft", "energy_above_hull_meV_per_atom": 44, "magnetic_order": "antiferromagnetic"}, "notes_on_the_results": {"notes": ["By Löwdin's projections, Sb's p orbital along the axis of Vzz holds 1.34 electrons, and the two across it 1.29 each on average. These counts move charge from anions to cations, so they compare only between sites with like neighbours, and to about 0.03 electron. In our tests an imbalance of under 0.2 electron followed the gradient poorly.", "At Ti1, Ti2 and Cr, a coarser mesh of k-points may change the gradient by up to a quarter, or by 0.04 × 10²¹ V/m² where it is small.", "Where the asymmetry is near 1, Vzz's sign and axis say little.", "The remaining notes are on the crystal's structure and ground state.", "Against the structure on which the magnetic orders were first compared, the lowest one's relaxation strains the crystal by up to 1.5% and shifts atoms by up to 0.06 Å."]}, "run_times": {"this_property": ["r²SCAN single point with electric field gradients, 2 runs (16 atoms, spin-polarised): 81 s (320 k-points) and 98 s (648 k-points) on 16 vCPUs (AMD EPYC).", "r²SCAN single point (16 atoms, 320 k-points, spin-polarised): 67 s on 16 vCPUs (AMD EPYC).", "Together these used 66 vCPU-minutes."]}}